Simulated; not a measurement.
{"material": "amorphous SiO₂/largely crystalline HfO₂ with an oxide layer of Ag", "family": "dipole layers between amorphous silica and largely crystalline hafnia", "design": {"dopant": "Ag", "codopant": null, "share": 50}, "added_cations_1e14_per_cm2": {"Ag": 7.26}, "method": "Learned potentials made this structure. NEP89 quenched the two films, and PET-MAD relaxed them, and then, with every mass set to 25 u, melted the middle of the stack at 5000 K, held it at 3200 K for 4.5 ps, cooled it to 1400 K in 9 ps and then to 100 K, and relaxed it. r²SCAN at 500 eV (PAW, Γ point, dipole correction) then relaxed it for up to 12 steps, towards 0.12 eV/Å. Atoms tagged 0 stayed where the potentials put them, and those tagged 2 moved as one body. The undoped stacks' and crystalline oxides' values were calculated beforehand in the DFT code, with the same PAW files. A threshold shift is the vacuum step of a blank, which is the same stack with a layer of HfO₂, less this stack's.", "check_against_measurements": "This method missed its check: for six elements, differences between mean shifts were 0.32 V off, where 0.25 was allowed and predicting no change gives 0.44. That supports a large change's direction, and not its size. The other quantities are unchecked. No measured shift was compared for Ag.", "limits": "There is no silicon channel, gate metal or fixed charge, and the layer was put at the interface by hand. The potentials have no explicit long-range electrostatics. PET-MAD's energies favour large dipoles more than r²SCAN's do, so it probably exaggerates differences between layers. The slab's free faces can set its gap. The melt's height is fixed by an assumed volume for each oxide, which the added thickness mostly repeats.", "note": "This is one small glass. Its step scatters from glass to glass by 0.6 to 1.2 V, depending on the layer, so only the mean of many is a prediction. A state's shares are as the DFT code divides it among the atoms, and another division would give other shares.", "zero_of_the_shifts": "The blank only adds HfO₂ to HfO₂, which should shift nothing, yet its vacuum step lies 0.26 ± 0.05 V from that of the stack with no layer, for an unknown cause. So the zero of these shifts is unsure by about that much, and those from the blank were mostly more negative than the measured ones.", "threshold_shift_of_all_cells_V": {"mean": -0.943, "standard_error": 0.082, "cells": 121, "mean_from_the_stack_with_no_layer": -0.669}, "r2SCAN": {"vacuum_step_hafnia_less_silica_eV": -0.592, "slab_gap_eV": 0.985, "highest_filled_state_shares": {"O": 0.44, "Si": 0.01, "Hf": 0.02, "Ag": 0.52}, "lowest_empty_state_shares": {"O": 0.31, "Si": 0.02, "Hf": 0.03, "Ag": 0.64}, "threshold_shift_V": -0.359, "largest_force_left_eV_per_angstrom": 0.097, "dopants": {"Ag": {"effective_coordination_number": 2.7, "oxygen_bond_angstrom": 2.249, "share_of_its_oxygens_on_Si": 0.44, "share_of_its_oxygens_on_Hf": 0.56}}, "Si_O_Si_bridges": 45, "oxygens_on_one_Si": 6, "O_O_bonds": 0}, "structure_from_the_learned_potentials": {"cell_angstrom": [10.5, 10.5, 28.0], "elements": "O O O O Si O O Si O O O Si O O Si O O Si O O O O O O O O O O Si O Si O Si O O Si O Si O O O O Si O Si O O Si O O Si Si Si O O Si O O O O O Si Si O Si Si O Si Si Si O O O O O O O O O O Hf Hf Hf Hf Hf O Hf O O Hf Hf O O O O O O O O Hf O O O Hf Hf O Hf O O Hf Hf O Hf O O Hf O O O O O O Hf O O Hf Hf Hf O O Hf Hf Hf O Hf O O O O O O O O O Ag Ag Ag O Ag Ag O O Ag Ag Ag O", "tags": "010000101011000010001100101101100111011101101010101010001111111000110110212121212221211122121222221122121221111222212111122112112111222211111221111111111111", "positions_angstrom": [[1.927, 1.31, 7.496], [8.545, 9.281, 12.833], [3.949, 4.829, 5.724], [0.362, 1.265, 5.375], [1.901, 1.433, 5.863], [4.692, 8.739, 5.24], [7.07, 7.467, 13.931], [2.369, 4.428, 5.854], [10.232, 4.488, 11.46], [0.579, 6.617, 7.298], [3.645, 8.068, 12.215], [6.212, 5.374, 11.415], [9.398, 4.539, 7.075], [5.057, 4.369, 7.925], [8.849, 8.543, 5.92], [2.846, 0.21, 5.348], [1.319, 8.976, 12.002], [0.757, 1.27, 8.612], [10.086, 7.746, 5.199], [2.122, 8.178, 5.719], [10.118, 0.366, 11.533], [9.367, 6.856, 12.409], [7.41, 8.107, 5.287], [7.438, 3.297, 8.301], [5.002, 2.877, 9.999], [5.612, 6.641, 6.534], [4.627, 8.156, 9.627], [2.55, 9.063, 14.508], [5.364, 5.053, 6.494], [7.706, 4.998, 11.933], [4.006, 3.326, 11.262], [6.166, 9.104, 7.358], [8.04, 3.655, 6.824], [2.474, 3.937, 10.888], [0.571, 5.182, 9.365], [8.894, 8.03, 9.18], [9.86, 1.13, 7.807], [0.519, 9.723, 10.8], [3.759, 2.226, 12.395], [0.597, 2.595, 9.579], [2.357, 2.89, 5.301], [7.65, 8.921, 9.761], [8.609, 7.806, 13.514], [6.804, 4.389, 6.013], [0.894, 3.97, 10.382], [1.598, 4.3, 7.31], [5.762, 9.464, 11.614], [5.981, 8.136, 6.051], [7.567, 0.687, 11.227], [1.528, 5.65, 5.1], [6.696, 10.061, 10.422], [9.491, 1.085, 6.22], [6.021, 3.77, 9.035], [8.904, 10.156, 5.768], [3.611, 9.394, 7.546], [0.962, 7.053, 5.781], [4.915, 4.535, 11.965], [10.208, 8.655, 9.881], [8.818, 6.497, 9.86], [1.262, 0.097, 9.635], [6.391, 5.086, 9.853], [8.747, 0.296, 12.366], [4.904, 8.131, 11.261], [8.875, 8.168, 7.494], [4.966, 9.235, 8.437], [0.256, 5.11, 7.813], [5.881, 6.91, 11.588], [9.076, 5.7, 11.327], [3.306, 9.262, 5.947], [2.294, 8.216, 13.121], [5.616, 0.017, 9.284], [8.444, 2.309, 6.0], [2.547, 6.654, 22.838], [3.875, 0.646, 16.549], [2.543, 1.405, 22.841], [2.473, 0.31, 19.338], [6.045, 9.094, 22.897], [7.495, 6.191, 16.69], [4.292, 1.444, 20.887], [5.836, 5.425, 19.284], [9.546, 5.283, 21.367], [4.295, 2.697, 22.471], [0.796, 7.946, 22.469], [6.71, 7.724, 15.851], [7.794, 7.947, 22.468], [8.643, 1.297, 13.604], [0.716, 6.746, 18.68], [9.479, 0.015, 19.192], [7.794, 1.447, 20.886], [0.795, 2.696, 22.469], [9.87, 3.925, 17.529], [2.546, 9.095, 22.9], [9.664, 2.568, 19.059], [0.797, 4.168, 21.081], [0.791, 1.446, 20.885], [2.546, 3.846, 22.898], [9.544, 6.651, 22.839], [7.792, 6.696, 20.884], [7.829, 4.031, 18.051], [0.718, 1.155, 18.619], [6.043, 6.653, 22.839], [9.545, 3.842, 22.892], [7.639, 9.303, 16.56], [2.548, 0.033, 21.372], [7.927, 9.333, 18.485], [6.045, 1.404, 22.841], [6.045, 5.283, 21.368], [6.3, 2.833, 14.712], [0.659, 2.446, 17.071], [7.736, 6.054, 18.642], [4.302, 0.893, 18.56], [7.795, 9.42, 21.081], [6.045, 0.033, 21.371], [9.546, 9.091, 22.892], [6.046, 3.845, 22.895], [7.625, 2.156, 18.83], [4.293, 6.694, 20.882], [9.452, 7.665, 14.861], [6.486, 7.826, 18.586], [5.582, 2.623, 18.665], [0.608, 5.502, 17.171], [4.295, 4.168, 21.081], [4.295, 7.945, 22.469], [9.651, 5.349, 19.252], [8.005, 1.456, 17.021], [7.796, 2.697, 22.469], [2.87, 9.374, 16.543], [8.075, 2.311, 15.24], [4.295, 9.418, 21.082], [2.588, 5.45, 19.31], [4.154, 4.128, 18.794], [4.461, 7.33, 18.359], [9.547, 0.033, 21.369], [0.799, 9.419, 21.082], [2.546, 5.282, 21.368], [7.795, 4.169, 21.08], [3.0, 2.587, 18.422], [4.745, 7.788, 16.309], [6.376, 0.203, 19.166], [2.32, 7.682, 17.767], [4.193, 9.292, 18.262], [9.545, 1.401, 22.841], [0.794, 6.694, 20.884], [4.193, 5.383, 17.223], [2.351, 3.502, 16.218], [3.737, 1.709, 14.616], [2.744, 4.453, 13.604], [9.242, 3.828, 15.569], [5.952, 1.594, 12.814], [2.83, 6.273, 15.586], [1.856, 6.707, 13.565], [1.166, 10.239, 17.142], [0.11, 5.594, 14.73], [10.32, 9.086, 16.08], [5.136, 4.186, 15.743], [9.307, 7.742, 18.54]]}, "structure_after_r2SCAN": {"cell_angstrom": [10.5, 10.5, 28.0], "elements": "O O O O Si O O Si O O O Si O O Si O O Si O O O O O O O O O O Si O Si O Si O O Si O Si O O O O Si O Si O O Si O O Si Si Si O O Si O O O O O Si Si O Si Si O Si Si Si O O O O O O O O O O Hf Hf Hf Hf Hf O Hf O O Hf Hf O O O O O O O O Hf O O O Hf Hf O Hf O O Hf Hf O Hf O O Hf O O O O O O Hf O O Hf Hf Hf O O Hf Hf Hf O Hf O O O O O O O O O Ag Ag Ag O Ag Ag O O Ag Ag Ag O", "tags": "010000101011000010001100101101100111011101101010101010001111111000110110212121212221211122121222221122121221111222212111122112112111222211111221111111111111", "positions_angstrom": [[1.927, 1.31, 7.496], [8.615, 9.435, 12.645], [3.949, 4.829, 5.724], [0.362, 1.265, 5.375], [1.901, 1.433, 5.863], [4.692, 8.739, 5.24], [7.1, 7.752, 13.809], [2.369, 4.428, 5.854], [10.197, 4.515, 11.437], [0.579, 6.617, 7.298], [3.623, 8.194, 12.122], [6.175, 5.353, 11.42], [9.398, 4.539, 7.075], [5.057, 4.369, 7.925], [8.849, 8.543, 5.92], [2.846, 0.21, 5.348], [1.269, 9.068, 11.914], [0.757, 1.27, 8.612], [10.086, 7.746, 5.199], [2.122, 8.178, 5.719], [10.112, 0.483, 11.282], [9.298, 6.944, 12.293], [7.41, 8.107, 5.287], [7.438, 3.297, 8.301], [4.994, 2.86, 9.95], [5.612, 6.641, 6.534], [4.676, 8.137, 9.607], [2.54, 9.342, 14.304], [5.364, 5.053, 6.494], [7.681, 5.005, 11.931], [3.986, 3.297, 11.196], [6.166, 9.104, 7.358], [8.04, 3.655, 6.824], [2.449, 3.964, 10.888], [0.578, 5.194, 9.358], [8.876, 8.023, 9.158], [9.86, 1.13, 7.807], [0.499, 9.754, 10.689], [3.72, 2.101, 12.209], [0.604, 2.599, 9.572], [2.357, 2.89, 5.301], [7.649, 8.936, 9.728], [8.646, 7.989, 13.391], [6.804, 4.389, 6.013], [0.866, 3.98, 10.375], [1.598, 4.3, 7.31], [5.82, 9.467, 11.583], [5.981, 8.136, 6.051], [7.542, 0.786, 11.092], [1.528, 5.65, 5.1], [6.704, 10.086, 10.369], [9.491, 1.085, 6.22], [6.023, 3.766, 9.026], [8.904, 10.156, 5.768], [3.611, 9.394, 7.546], [0.962, 7.053, 5.781], [4.884, 4.481, 11.942], [10.204, 8.643, 9.822], [8.78, 6.48, 9.798], [1.314, 0.063, 9.542], [6.372, 5.078, 9.858], [8.783, 0.444, 12.176], [4.927, 8.155, 11.241], [8.875, 8.168, 7.494], [4.966, 9.235, 8.437], [0.256, 5.11, 7.813], [5.808, 6.877, 11.626], [9.026, 5.727, 11.291], [3.306, 9.262, 5.947], [2.279, 8.395, 13.015], [5.591, 0.032, 9.261], [8.444, 2.309, 6.0], [2.565, 7.089, 22.471], [3.919, 0.966, 16.246], [2.561, 1.84, 22.474], [2.486, 0.716, 18.971], [6.062, 9.529, 22.529], [7.476, 6.557, 16.341], [4.31, 1.879, 20.519], [5.84, 5.842, 18.928], [9.563, 5.718, 20.999], [4.313, 3.133, 22.103], [0.814, 8.381, 22.101], [6.552, 8.1, 15.673], [7.812, 8.382, 22.101], [8.763, 1.497, 13.369], [0.624, 7.207, 18.322], [9.466, 0.445, 18.821], [7.812, 1.882, 20.518], [0.813, 3.131, 22.102], [9.904, 4.343, 17.168], [2.563, 9.53, 22.533], [9.705, 3.001, 18.702], [0.814, 4.603, 20.713], [0.809, 1.881, 20.517], [2.563, 4.281, 22.531], [9.562, 7.086, 22.471], [7.81, 7.132, 20.516], [7.851, 4.416, 17.684], [0.732, 1.565, 18.253], [6.061, 7.088, 22.471], [9.563, 4.277, 22.524], [7.607, 9.678, 16.168], [2.565, 0.468, 21.004], [7.909, 9.766, 18.089], [6.062, 1.84, 22.474], [6.063, 5.718, 21.0], [6.369, 3.088, 14.382], [0.664, 2.846, 16.692], [7.719, 6.445, 18.27], [4.336, 1.26, 18.243], [7.812, 9.855, 20.713], [6.063, 0.468, 21.004], [9.563, 9.526, 22.524], [6.063, 4.28, 22.528], [7.673, 2.563, 18.489], [4.311, 7.13, 20.514], [9.633, 7.884, 14.623], [6.463, 8.212, 18.121], [5.623, 3.003, 18.331], [0.648, 5.914, 16.86], [4.312, 4.603, 20.714], [4.312, 8.38, 22.101], [9.645, 5.768, 18.891], [8.034, 1.777, 16.71], [7.813, 3.133, 22.102], [2.873, 9.695, 16.313], [8.144, 2.588, 14.927], [4.313, 9.853, 20.714], [2.741, 5.912, 18.941], [4.197, 4.486, 18.446], [4.349, 7.666, 18.173], [9.564, 0.468, 21.002], [0.817, 9.854, 20.715], [2.563, 5.718, 21.001], [7.812, 4.604, 20.712], [3.02, 2.972, 18.05], [4.558, 8.168, 16.027], [6.385, 0.595, 18.808], [2.299, 8.092, 17.553], [4.204, 9.644, 18.027], [9.563, 1.836, 22.474], [0.812, 7.129, 20.517], [4.31, 5.702, 16.845], [2.498, 3.67, 15.874], [3.68, 1.743, 14.299], [2.517, 4.604, 13.324], [9.232, 4.17, 15.212], [5.971, 1.614, 12.713], [2.996, 6.427, 15.296], [1.865, 6.897, 13.484], [1.154, 10.638, 16.808], [0.131, 5.741, 14.402], [10.333, 9.437, 15.763], [5.259, 4.462, 15.423], [9.269, 8.166, 18.168]]}, "run_times": ["melt and quench of 2 cells with the learned potential PET-MAD, 64 runs (156 atoms): 2,082 to 5,046 s each on 4 vCPUs (AMD EPYC, Intel Xeon).", "r²SCAN relaxation, 124 runs (156 atoms): 103 to 966 s each on 16 vCPUs (AMD EPYC, Intel Xeon).", "HSE06 single point, 4 runs (156 atoms): 426 to 676 s each on 16 vCPUs (AMD EPYC, Intel Xeon)."]}